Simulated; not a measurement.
{"formula": "Li2SiO3", "space_group": "Cmc2_1", "property": "refractive index and optical absorption", "method": {"name": "r²SCAN by independent particles, moved to HSE06's gap, without excitons, local fields, phonons or spin–orbit coupling", "program": "dft", "known_error": "In our tests on 54 crystals with direct gaps over 1.2 eV, it missed the refractive index measured below the gap by 3% on average, while Abbe numbers were about a quarter too high, and absorption near the edge was often only half the measured."}, "notes": ["The onsets share the error of HSE06's gap. In our tests on 19 crystals other than halides to which it gave over 6 eV, HSE06 missed the measured gap, mostly an edge of absorption, by 0.65 eV on average, and was usually too narrow.", "The remaining notes are on the crystal's structure and ground state.", "The gap in r²SCAN is typically 20 to 30% too narrow, by our tests."], "structure": {"cell": {"a": 9.353, "b": 5.364, "c": 4.665}, "sites": [["Li", "8b", 0.1741, 0.1562, 0], ["Si", "4a", 0, 0.3281, 0.4959], ["O", "4a", 0, 0.3845, 0.8503], ["O", "8b", 0.1452, 0.1901, 0.4128]], "relaxed_in": "r²SCAN", "starting_structure": "a measured one from the Crystallography Open Database"}, "values": {"refractive_index_at_long_wavelengths": 1.58, "electronic_permittivity": 2.49, "refractive_index_at_589_nm": 1.59, "refractive_index_at_589_nm_by_polarisation": {"along a": 1.6, "along b": 1.58, "along c": 1.59}, "birefringence_at_long_wavelengths": 0.01, "birefringence_at_589_nm": 0.01, "abbe_number": 78, "onset_of_direct_absorption_at_1_per_μm_eV": 7.82, "onset_above_band_gap_eV": 0.64, "onset_of_direct_absorption_at_10_per_μm_eV": 8.52, "direct_absorption_at_589_nm_per_μm": 0, "efficiency_of_an_ideal_solar_cell_0.5_μm_thick_by_direct_absorption_percent": 0.0}, "measured": ["Measured: refractive index 1.584 (at 589 nm, least principal value).", "Measured: refractive index 1.587 (at 589 nm, in the basal plane).", "Measured: refractive index 1.599 (at 589 nm, along c).", "Measured: refractive index 1.591 (single crystal, at 589 nm, in the basal plane)."], "ground_state": {"method": "r²SCAN", "program": "dft", "energy_above_hull_meV_per_atom": 0, "magnetic_order": "none"}, "notes_on_the_results": {"notes": ["Every transition is moved up by 1.13 eV, which makes the least direct gap 7.50 eV, as in HSE06. The band gap in HSE06 is 7.17 eV, and without phonons nothing is absorbed between the two.", "The transition across r²SCAN's least direct gap, at Γ, is weak: its Kane energy 2|p|²/m is 0.70 eV, as a mean over polarisations (2.1 along a, 0.00 along b and 0.00 along c). The first transition at that point whose mean Kane energy is 1 eV or more lies 0.34 eV higher.", "Direct absorption that is under 1 per μm, but can still matter in a thick piece, begins at the least direct gap of 7.50 eV.", "Some polarisation reaches 1 per μm at 7.53 eV, and at 8.07 eV all of them do, a spread of 0.54 eV. By axis, it is first reached at 7.53 eV along a, 8.07 eV along b and 7.83 eV along c.", "Up to 15 eV, the mean ε₂, smoothed, has peaks of 3.5 at 11.0 eV and 2.9 at 14.0 eV."]}, "run_times": {"this_property": ["HSE06 single point with band energies (12 atoms, 48 k-points, bands at 4 k-points): 11 s on 16 vCPUs (AMD EPYC).", "r²SCAN single point with independent-particle optics, 2 runs (12 atoms, 144 k-points): 7 s (1 k-point for the optics, 22 empty bands) and 86 s (32 empty bands) on 4 vCPUs (AMD EPYC).", "Together these used 9.1 vCPU-minutes."]}}